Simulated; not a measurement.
{"formula": "Ba2RhPd4Sb3", "space_group": "P-4m2", "property": "electric field gradients and quadrupole couplings", "method": {"name": "r²SCAN", "program": "our DFT code", "known_error": "In our tests on 74 crystals, none a known magnet or with a U, 83 quadrupole couplings lay typically 10% from the measured ones, but small ones can be far off, and in four salts with nearly degenerate d orbitals Fe's Mössbauer splittings were mostly 1.6 to 3 times too large."}, "notes": ["The gradients are for atoms at rest. Vzz is the tensor's principal value of largest size. A coupling is the size of eQVzz/h, for the isotope's tabulated quadrupole moment Q (Stone, IAEA, INDC(NDS)-0833, 2021). A site's number counts its element's sites in the structure's order.", "Spin–orbit coupling is left out, which can move the gradients at and beside Sb. In our tests it moved some heavy elements' by next to nothing, and Bi's in Bi₂Se₃ by over half.", "The gradients are those of the magnetic state, whose order, uneven filling of the orbitals or slight distortion can give a site a gradient or an asymmetry that the structure's symmetry forbids. Where it makes a site's atoms differ, the largest is given. An NQR line leaves out the hyperfine field of that order, which would split it.", "The remaining notes are on the crystal's structure and ground state.", "The magnetic orders were compared without spin–orbit coupling, which is strong on Rh, and can change which is lowest.", "r²SCAN can give a metal moments that are too large, or that the real one lacks, and can choose the wrong order."], "caution": "Some of these results are doubtful; see the notes after them.", "values": {"sites": {"Ba": {"Vzz_1e21_V_per_m2": -0.6, "asymmetry": 0.96, "isotope": "137Ba", "quadrupole_coupling_size_MHz": 3.42, "highest_NQR_line_MHz": 1.95}, "Rh": {"Vzz_1e21_V_per_m2": 3.7, "asymmetry": 0.0}, "Pd1": {"Vzz_1e21_V_per_m2": 2.47, "asymmetry": 0.0, "isotope": "105Pd", "quadrupole_coupling_size_MHz": 39.4, "highest_NQR_line_MHz": 11.8}, "Pd2": {"Vzz_1e21_V_per_m2": 3.16, "asymmetry": 0.0, "isotope": "105Pd", "quadrupole_coupling_size_MHz": 50.4, "highest_NQR_line_MHz": 15.1}, "Pd3": {"Vzz_1e21_V_per_m2": 3.53, "asymmetry": 0.18, "isotope": "105Pd", "quadrupole_coupling_size_MHz": 56.4, "highest_NQR_line_MHz": 16.8}, "Sb1": {"Vzz_1e21_V_per_m2": -10.1, "asymmetry": 0.0, "Vzz_axis": "along c", "isotope": "121Sb", "quadrupole_coupling_size_MHz": 132, "highest_NQR_line_MHz": 39.6}, "Sb2": {"Vzz_1e21_V_per_m2": 3.82, "asymmetry": 0.23, "Vzz_axis": "along c (towards a neighbouring Pd)", "isotope": "121Sb", "quadrupole_coupling_size_MHz": 50.2, "highest_NQR_line_MHz": 14.9}}}, "structure": {"cell": {"a": 4.666, "c": 10.76}, "sites": [["Ba", "2g", 0, 0.5, 0.2443], ["Rh", "1a", 0, 0, 0], ["Pd", "1c", 0.5, 0.5, 0.5], ["Pd", "1d", 0, 0, 0.5], ["Pd", "2g", 0, 0.5, 0.8787], ["Sb", "1b", 0.5, 0.5, 0], ["Sb", "2g", 0, 0.5, 0.6258]], "relaxed_in": "r²SCAN", "starting_structure": "a calculated one from the Alexandria database"}, "ground_state": {"method": "r²SCAN", "program": "our DFT code", "energy_above_hull_meV_per_atom": 119, "magnetic_order": "ferromagnetic", "kind_of_order_is_decided_in_this_method": false}, "notes_on_the_results": {"notes": ["By Löwdin's projections, Sb1's p orbital along the axis of Vzz holds 1.19 electrons, and the two across it 1.15 each on average; Sb2's p orbital along the axis of Vzz holds 1.14 electrons, and the two across it 1.18 each on average. These counts move charge from anions to cations, so they compare only between sites with like neighbours, and to about 0.03 electron. In our tests an imbalance of under 0.2 electron followed the gradient poorly.", "The gradient at Pd1, Pd2 and Pd3 is what is left of large parts that cancel. In our repeats of gradients over 0.3 × 10²¹ V/m² that passed our other checks, our DFT code's and VASP's sizes differed by over a quarter at 3 of 36 sites of Pd and 12 of 55 of Pt.", "At Ba, Rh, Pd1, Pd2 and Pd3, a coarser mesh of k-points may change the gradient by up to a quarter, or by 0.04 × 10²¹ V/m² where it is small.", "Where the asymmetry is near 1, Vzz's sign and axis say little.", "The remaining notes are on the crystal's structure and ground state.", "The magnetic order is undecided, since the lowest states are too close to rank with confidence."]}, "run_times": {"this_property": ["Our DFT code, r²SCAN single point with electric field gradients, 2 runs (10 atoms, spin-polarised): 60 s (784 k-points) and 81 s (1,620 k-points) on 16 vCPUs (AMD EPYC).", "Our DFT code, r²SCAN single point (10 atoms, 512 k-points, spin-polarised): 84 s on 16 vCPUs (Intel Xeon).", "Together these used 60 vCPU-minutes."]}}